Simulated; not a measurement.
{"formula": "Ni2PdS4", "space_group": "Fd-3m", "property": "optical response and colour of a metal", "method": {"name": "r²SCAN", "program": "dft", "known_error": "In our tests on 21 metals, its reflectance near 633 nm missed the measured one by 4 percentage points in the median, but by 19 to 28 in copper, TiN and AuAl₂, and in an earlier test by 38 in VN."}, "notes": ["The spectrum is that of independent particles, without local fields or spin–orbit coupling. The free electrons' damping isn't calculated, but taken as 0.1 eV. The transitions between bands are smeared by 0.1 eV, and their lifetimes, which would smooth peaks and dips, are left out.", "A reflectance is a flat surface's at normal incidence, and the colour is that of its mirror reflection in daylight. They and ε are means over polarisations. The film is free-standing and has that mean ε, and the sunlight is AM1.5G. The sphere is far smaller than the wavelength, and a value for a range is a mean over photon energy. The dip is the lowest clear local minimum from 390 to 750 nm, and its place is only rough.", "These are the figures of the magnetic order that is given, and can change much with that order. The plasma energy and colour can be far off if the moments are false.", "The lowest plasmon is taken as the first energy at which ε₁ rises through zero with an ε₂ under 2, or under 5 if that zero is sharp. The strongest peak of energy loss can lie far higher."], "caution": "The crystal's structure or ground state is in some doubt; see the notes after the results.", "structure": {"origin_choice": 2, "cell": {"a": 9.632}, "sites": [["Ni", "16c", 0, 0, 0], ["Pd", "8b", 0.375, 0.375, 0.375], ["S", "32e", 0.2359, 0.2359, 0.2359]], "relaxed_in": "r²SCAN", "starting_structure": "a calculated one from the Alexandria database"}, "values": {"unscreened_plasma_energy_of_free_electrons_eV": 3.02, "lowest_plasmon_eV": 4.75, "interband_onset_eV": null, "width_of_clear_window_above_plasmon_eV": 0.0, "reflectance_percent": {"450 nm": 41, "550 nm": 56, "633 nm": 59, "650 nm": 60}, "permittivity_at_633_nm": {"ε1": -5.9, "ε2": 19}, "dip_in_reflectance": {"wavelength_nm": 460, "reflectance_percent": 41}, "interband_ε2": {"0.5 eV": 50, "0.75 eV": 37, "1 eV": 37, "1.25 eV": 31, "1.5 eV": 28, "2 eV": 18, "3 eV": 13, "5 eV": 3.0}, "plasmonic_quality_−ε1/ε2_at_633_nm": 0.31, "colour_CIELAB": {"L*": 79, "a*": -1, "b*": 14, "C*": 14}, "sunlight_absorbed_by_an_opaque_piece_percent": 43, "daylight_through_a_10_nm_film_percent": 31, "absorption_of_a_small_sphere_in_water_um2_per_um3": {"400 to 700 nm": 20, "700 to 1350 nm": 5.0}, "mean_interband_ε2_from_800_to_2500_nm": 35}, "ground_state": {"method": "r²SCAN", "program": "dft", "energy_above_hull_meV_per_atom": 49, "magnetic_order": "ferromagnetic", "kind_of_order_is_decided_in_this_method": false}, "notes_on_the_results": {"notes": ["The mean ε₁ first rises through zero at 0.61 eV, but with an ε₂ of 42 that is too damped to count as a plasmon. The lowest zero that is sharp, or has little loss, is the plasmon at 4.75 eV.", "Up to 8 eV, the mean ε₂ of the transitions between bands has local peaks of 13 at 3.0 eV, 4.1 at 5.3 eV and 5.4 at 7.5 eV. It is already over 1 at 0.3 eV, the lowest energy that is looked at, so no onset is given. It is over 1 at the plasmon, so no clear window, in which it would stay under 1, opens there.", "Between 0.5 and 5 eV, a small sphere of it in water absorbs with its most prominent peak at 4.42 eV, where its cross-section for each volume is 137 μm² per μm³ and ε is −2.4 + 3.0i. The sphere's plasmon needs ε₁ near −3.5 and a small ε₂.", "The remaining notes are on the crystal's structure and ground state.", "The magnetic order is undecided, since the lowest states are too close to rank with confidence. DFT often gives a metal weak moments that the real one lacks, so this one's may not be real."]}, "run_times": {"this_property": ["r²SCAN single point with independent-particle optics (14 atoms, 432 k-points, 178 bands, k·p interpolation between the k-points, spin-polarised): 3.2 min on 4 vCPUs (AMD EPYC)."]}}